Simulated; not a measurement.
{"formula": "ScNbNi2Sn2", "space_group": "R3m", "property": "relaxed structure and formation energy", "method": {"name": "r²SCAN", "program": "dft", "known_error": "On alloys and other crystals with few anions or none in our tests, it missed measured formation enthalpies by 0.05 eV per atom and volumes by 1.5% on average. Its competing phases and elements may have used one too. Put on one zero, their energies agreed within 0.13 meV per atom in nine of ten, but about one magnetic run in fifty ended in another state."}, "notes": ["A learned potential took the relaxation's first steps, and DFT finished it. No distortion of lower symmetry was looked for, except any that an order of spins or orbitals brings, so the crystal may be unstable against one.", "The values with spin–orbit coupling rest on a further run, with no atom moved. All the others leave it out.", "The hull is built from a list of measured and predicted phases of these elements, in the same method. Most of those were relaxed by a learned potential and then loosely by DFT, which in a few left the potential's cell as it was.", "In our tests the cohesive energies of 22 transition metals missed by 0.4 eV per atom on average, and a compound carries its elements' errors in proportion.", "A label such as Ni1 counts that element's sites, in the structure's order.", "Our list of phases has no other structure of this formula, so none was compared.", "The relaxed crystal is itself among the listed phases, one from the Materials Project.", "In an intermetallic compound, boride, carbide or silicide of a transition metal, the gap in r²SCAN can be too wide as well as too narrow."], "caution": "Some of these results are doubtful; see the notes after them.", "structure": {"cell": {"a": 4.255, "c": 20.932}, "sites": [["Sc", "3a", 0, 0, 0], ["Nb", "3a", 0, 0, 0.4976], ["Ni", "3a", 0, 0, 0.3787], ["Ni", "3a", 0, 0, 0.8703], ["Sn", "3a", 0, 0, 0.2492], ["Sn", "3a", 0, 0, 0.7491]], "relaxed_in": "r²SCAN", "before_relaxation": {"source": "a calculated one from the Materials Project", "space_group": "R3m", "cell": {"a": 4.282, "c": 21.088}, "sites": [["Sc", "3a", 0, 0, 0], ["Nb", "3a", 0, 0, 0.4979], ["Ni", "3a", 0, 0, 0.3783], ["Ni", "3a", 0, 0, 0.8707], ["Sn", "3a", 0, 0, 0.2493], ["Sn", "3a", 0, 0, 0.7497]]}}, "values": {"formation_energy_eV_per_atom": -0.579, "energy_above_hull_meV_per_atom": 0, "cohesive_energy_eV_per_atom": 4.96, "band_gap_eV": 0.54, "gap_is_direct": false, "least_direct_gap_eV": 1.1, "density_g_per_cm3": 7.48, "volume_Å3_per_atom": 18.23, "magnetic_order": "none", "formation_energy_with_spin_orbit_eV_per_atom": -0.579, "band_gap_with_spin_orbit_eV": 0.5, "least_direct_gap_with_spin_orbit_eV": 1.09, "dimensions_of_bonding": 3, "is_polar": true, "nearest_neighbours_Å": {"Nb–Ni": 2.49, "Ni–Sn": 2.54, "Sc–Ni": 2.63}, "neighbours": {"Sc": "4 Ni (3 at 2.63 and 1 at 2.71 Å) and 6 Sn (3 at 3.00 and 3 at 3.02 Å)", "Nb": "4 Ni (1 at 2.49 and 3 at 2.59 Å) and 6 Sn (3 at 3.00 and 3 at 3.03 Å)", "Ni1": "1 Nb at 2.49 Å, 4 Sn (3 at 2.58 and 1 at 2.71 Å) and 3 Sc at 2.63 Å", "Ni2": "4 Sn (1 at 2.54 and 3 at 2.64 Å), 3 Nb at 2.59 Å and 1 Sc at 2.71 Å", "Sn1": "4 Ni (3 at 2.64 and 1 at 2.71 Å), 3 Sc at 3.02 Å and 3 Nb at 3.03 Å", "Sn2": "4 Ni (1 at 2.54 and 3 at 2.58 Å), 3 Nb at 3.00 Å and 3 Sc at 3.00 Å"}, "lowest_mixture_of_other_formulas": [{"formula": "Sc3Ni4Sn3", "space_group": "P3m1", "share_of_atoms": 0.531, "formation_energy_eV_per_atom": -0.634, "structure_is_from": "our own calculations"}, {"formula": "Nb4Ni5Sn5", "space_group": "I-4", "share_of_atoms": 0.339, "formation_energy_eV_per_atom": -0.295, "structure_is_from": "OQMD"}, {"formula": "ScNb6Sn6", "space_group": "P6/mmm", "share_of_atoms": 0.097, "formation_energy_eV_per_atom": -0.305, "structure_is_by_analogy": true}, {"formula": "Nb3Sn", "space_group": "Pm-3n", "share_of_atoms": 0.034, "formation_energy_eV_per_atom": -0.226, "structure_is_from": "the Materials Project"}], "energy_above_that_mixture_meV_per_atom": -105}, "notes_on_the_results": {"notes": ["With a gap as narrow as this crystal's, r²SCAN can put the wrong valley lowest, as it does in Ge.", "The formation energy is relative to hcp Sc (ferromagnetic in r²SCAN, unlike the real metal; the moments lower it by about 40 meV per atom), bcc Nb, ferromagnetic fcc Ni and grey Sn.", "No moments survive from a start with parallel spins.", "The band gap is indirect, from the zone-boundary point k = (0, 0, 1.5) to the zone-boundary point k = (0, 0.5, 1). The least direct gap lies at a point near k = (0.3, 0, 1.32). Here k is in the reciprocal axes of the conventional cell."]}, "run_times": {"relaxation_and_ground_state": ["r²SCAN single point, 3 runs (6 atoms): from 8 s (392 k-points) to 9 s (108 k-points, spin-polarised) on 4 vCPUs (AMD EPYC), summing to 25 s.", "r²SCAN relaxation (6 atoms, 196 k-points, 6 steps): 11 s on 4 vCPUs (AMD EPYC).", "r²SCAN single point with band energies, 3 runs (6 atoms, 242 k-points): from 12 s (bands at 12 k-points) to 21 s (bands at 150 k-points) on 4 vCPUs (AMD EPYC), summing to 46 s.", "r²SCAN+SOC single point with band energies (6 atoms, 108 k-points, bands at 10 k-points): 19 s on 4 vCPUs (AMD EPYC).", "Together these used 6.7 vCPU-minutes."]}}